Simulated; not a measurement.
{"formula": "Li2IrSi3", "space_group": "P6_3/mmc", "property": "phonon-limited electrical resistivity", "method": {"name": "Harmonic phonons and their coupling to the electrons by linear response in PBEsol, with spin–orbit coupling, and then the Boltzmann equation, whose result our own script scales to the converged plasma energy", "program": "dft", "known_error": "In our tests on 16 heavy metals it gave 0.6 to 1.3 times the measured resistivities, and typically 0.85 times."}, "notes": ["The mesh of phonons stands for a supercell 15 Å wide. The electrons' smearing of 0.4 eV, with which the phonons were calculated, can hide a weak charge-density wave. For the sums over the Fermi surface, the phonons and their coupling were interpolated onto a much denser mesh.", "The resistivity that is given without an axis is the inverse of the conductivity's mean over directions, the mean free path is a mean too, and the plasma energy a root mean square.", "In our tests on 19 superconductors, which were without spin–orbit coupling, λ in PBEsol missed the value inferred from experiment by a factor of 1.4 on average.", "It's in PBEsol since we don't run r²SCAN's linear response with spin–orbit coupling."], "caution": "Some of these results are doubtful; see the notes after them.", "structure": {"cell": {"a": 4.983, "c": 7.87}, "sites": [["Li", "4f", "1/3", "2/3", 0.0582], ["Ir", "2a", 0, 0, 0], ["Si", "6h", 0.829, 0.658, 0.25]], "relaxed_in": "r²SCAN", "starting_structure": "a calculated one from the Open Quantum Materials Database"}, "values": {"resistivity_300K_microohm_cm": 35, "resistivity_by_axis_300K_microohm_cm": {"a": 46, "c": 24}, "resistivity_rise_300K_percent_per_K": 0.4, "resistivity_77K_microohm_cm": 3.8, "resistivity_of_8nm_wire_along_best_of_three_axes_300K_microohm_cm": null, "current_weighted_mean_free_path_300K_nm": 5.5, "drude_lifetime_300K_fs": 8.9, "electronic_thermal_conductivity_by_wiedemann_franz_300K_W_per_m_K": 21, "plasma_energy_eV": 3.9, "plasma_energy_by_axis_eV": {"a": 3.7, "c": 4.5}, "root_mean_square_fermi_speed_1e6_m_per_s": 0.55, "states_of_both_spins_at_fermi_level_per_eV_per_atom": 0.28, "electron_phonon_coupling_lambda": 0.5, "transport_electron_phonon_coupling": 0.51, "phonon_energy_below_which_half_of_the_transport_coupling_lies_meV": 25, "phonon_energy_below_which_half_of_the_resistivity_at_77K_lies_meV": 19}, "measured": ["Measured: electron–phonon coupling constant 0.52 (polycrystal, by McMillan's formula, McMillan formula from Tc = 3.7 K and calorimetric Debye temperature)."], "ground_state": {"method": "r²SCAN", "program": "dft", "energy_above_hull_meV_per_atom": 0, "magnetic_order": "none"}, "notes_on_the_results": {"notes": ["The values aren't for the structure given, but for the one to which it relaxes again in PBEsol without spin–orbit coupling, where its volume is 0.5% smaller.", "In μΩ cm, the resistivity is 1207 times the transport coupling, λ_tr, over the square of the plasma energy in eV, times 0.90 for how fully 300 K excites the phonons, and times 0.99 for the rest: the current favours the states that scatter least, and the bands change within kT of the Fermi level. The rise with temperature and the value at 77 K are by Ziman's formula, which at 77 K lay 10 to 80% above the full Boltzmann equation in our tests.", "A square wire 8 nm wide along c, the best of three directions at right angles, would have 36.2 μΩ cm, if its walls scatter every electron diffusely. That isn't converged, so it isn't among the values.", "The mean free path isn't scaled to the converged plasma energy, and its convergence with the mesh for the Fermi surface wasn't checked. With an eighth of the points on the mesh for the Fermi surface, the resistivity comes out 5% lower, and changes by up to 6% along single directions, and the wire's differs by 49%. That is usually mostly the coarser mesh's own error, and no error bar. The full mesh's density of states is within 3% of the converged one. The phonons' own mesh wasn't refined. At q = (0.5, 0, 0) and q = (0.5, 0, 0.5) in the reciprocal axes of the cell that is given, where a distortion would double the primitive cell, the phonons are merely interpolated, so an instability there could be missed."]}, "run_times": {"this_property": ["PBEsol single point, 2 runs (12 atoms): 3 s (75 k-points) and 10 s (700 k-points) on 4 vCPUs.", "PBEsol relaxation (12 atoms, 320 k-points, 5 steps): 15 s on 4 vCPUs (Intel Xeon Platinum 8375C).", "PBEsol+SOC DFPT electron–phonon coupling with its ground state, Boltzmann resistivity and Eliashberg equations (12 atoms, 144 k-points, 18-point q-mesh, 3,888-point fine k- and q-mesh): 4.6 h on 60 vCPUs (AMD EPYC).", "Together these used 279 vCPU-hours."]}}